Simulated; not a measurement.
{"film": "IrAl", "face": "IrAl(110)", "precursor": "Ir(EtCp)(cod)", "co_reactants": ["AlH3(N(CH3)3)"], "abbreviations": {"EtCpH": "1-ethylcyclopentadiene, C7H10", "EtCp": "ethylcyclopentadienyl, C7H9", "cod": "1,5-cyclooctadiene, C8H12"}, "about": "A calculated cycle of thermal atomic layer deposition (ALD), in growth on one face of the film itself, so it says nothing of nucleation on another material. Its values are calculated, and use a measurement only where they say so. The precursor and the process may never have been tried, and volatility wasn't calculated. * marks an adsorbed species, (g) a gas and (s) a solid. Formulas show which atoms are joined, and no multiple bonds.", "caveat": "In rev-vdW-DF2's tests of this slab with Cl, CO and an adatom, a finer k-mesh than the energies' moved an energy of adsorption by up to 0.04 eV (2.2%), a wider cell (where the site was the same) by 0.02 eV (1.0%), and more held layers by 0.08 eV (4.1%), where the percentages are of those energies' mean size.", "series": ["Thermal ALD on IrAl(110) with AlH3(N(CH3)3), in which the metal's precursor changes", "Thermal ALD on IrAl(110) from Ir(EtCp)(cod), in which the co-reactant changes", "Thermal ALD from Ir(EtCp)(cod) and AlH3(N(CH3)3), in which the film or its face changes"], "conditions": "Ir(EtCp)(cod) at 10 Pa for 2 s, then AlH3(N(CH3)3) at 100 Pa for 10 s, each followed by 5 s in vacuum.", "method": {"slab": "The slab was cut from the crystal at rev-vdW-DF2's lattice (a = 3.006 Å), and is 6.5 Å thick, with its lowest 50% of atoms held and Al and Ir outermost. In rev-vdW-DF2 it had the lowest surface energy, by only 1 to 3%, of 8 endings of 5 low-index faces that aren't polar, each in its smallest cell, at chemical potentials midway between those of the film's equilibria with its two neighbouring solids.", "dft": "Plane-wave PAW DFT in our DFT code. Each adsorbed fragment and each step was calculated alone on a slab about 11 to 14 Å wide. Learned potentials proposed poses and paths, and rev-vdW-DF2 gave the structures and the adsorbates' harmonic vibrations. r²SCAN+rVV10, optB88-vdW and RPBE are single points on those. optB88-vdW is close kin to rev-vdW-DF2, so their agreement shows little. RPBE has no dispersion, and can leave a molecule unbound on those structures, which acts as a false barrier to its landing, so its kinetics means little for bulky precursors.", "network": "The steps were listed by rule: the loss of each ligand, the scissions of small fragments, chosen transfers of H and of ligands, and the ways to volatile products. A step outside that list may be faster. A metal complex or silane that any of our cycles doses is taken only in the pose in which it lands, even where a step makes it on the face. Some have a form that is lower by 0.2 to about 2 eV, so such a step can be far too slow. A larger ligand breaks down only by the one or two routes that a rough search with the learned potential PET-MAD found easiest, and takes H in one order. That choice matters: for one Ru precursor, adding other cycles' carbon fragments cut the growth 7 to 600 times, and the precursor's own deposition thousands of times. The co-reactant by itself runs on all this cycle's steps, which depend on the precursor's ligands, so its own deposit, and whether growth counts as self-limited, can differ greatly between cycles on one face.", "rates": "Harmonic transition-state theory, on the adsorbates' own modes less a saddle's lowest, with those under 50 cm⁻¹ raised to that, and ideal gases with their full entropy. There's no tunnelling, and equivalent paths count once. Diffusion and a molecule's landing in its adsorbed state are assumed to have no barrier. An atom joins or leaves a solid, with no barrier, as a bare adatom. On a flat face a lone one usually lies well above the solid, so the last ligand may leave more easily at a real step or island. A metal atom can also do so with one of the face's O, as at a kink, and in a further run with one halogen. Either can give etching, which may or may not be real. Where DFT's layers of a compound film's own elements, or of Al or Zn, gather into islands, atoms also pass straight between those and the solids, which can speed etching as well as growth, though a step's values are a lone adatom's. Other atoms first have to leave theirs.", "simulation": "Our own mean-field rate equations, with 15 sites a nm² and nothing fitted to measurements, ran from the clean face for up to 100 cycles. Residues can go on building up for thousands, so even a growth that isn't marked as still changing may later fall, or stop. By-products never return, one with a metal, Si or B but no C or H leaves no faster than its vapour pressure in that functional allows (where it isn't also a reactant, and the calculated solids and 100 Pa of O2 can make it up; RPBE's is often many powers of ten above the others', and can give false etching), and the face keeps its structure. In a cycle, residues stay on top and block the face, and a solid that their chemical potentials favour is only noted. The precursor was also run by itself, on the steps that all its cycles on this face share, and once more with its metal's carbides, nitrides, oxides and phosphides free to grow and one atomic layer of the film within reach. Any carbon of its own can also become graphite, with no barrier, in a third such run, and in no other. In those three its own O, and its N except on a nitride, are crowded as its other fragments are. No other solid has a surface of its own, so the model can miss the growth of an oxide that ends a real window. The cycles ended sooner only where they repeated exactly, or were very slow to integrate. Any others are marked as still changing if their deposit varied by over 5% plus 0.005 atoms a nm² in the last 30, unless they swing. A swing's mean can depend on the time steps. The metal and each calculated compound of the film's two elements can grow, with no barrier to nucleation or to mixing, though a bare metal atom reaches a compound only through its pure solid, and one atomic layer of the earlier film can react in each cycle, or in the whole of a reactant's run by itself. Many windows rest on that depth. Bare foreign adatoms that are under 1e-20 a site name no solid, unless the face also holds islands of them, or bare carbon chains.", "crowding": "A fragment's binding weakens as in DFT's layers of it, or of one with the same two or more atoms other than H, and steeply beyond the densest, which a small cell can make too sharp for a large ligand. Any other, and NH3, is raised by the layer's spreading pressure times its van der Waals footprint, and if it's volatile by at most its binding. Any attraction in DFT's layers is left out, unless single atoms gather into islands. A gas with a calculated vapour pressure counts as volatile above 1e-4 Pa, a sharp switch that can itself start or stop the growth. Only this cycle's own layers lend their curves, so another cycle on this face may crowd the same fragment differently. A molecule that may lie on top of the layer takes almost no room, so one that evaporates slowly can pile up past a layer. A metal complex's saddle is raised as its reactants are, and any other by the mean of its two sides. There are no hydrogen bonds between unlike species, so NH3 and H2O are hindered too much. In 5678 of our rev-vdW-DF2 calculations of a fragment or a saddle in a layer of another, made after this rule was chosen, the mean rise was 0.52 eV, and 0.80 eV by this rule, whose mean error was 0.50 eV (77% of the rises' mean size). 40% of those layers were of O, CO, Cl or F, and 75% on pure metals. A full layer can jam, since a step's products need their whole size in it, which can give a false lack of growth. Growth can be very sensitive to those sizes: making one residue 7% smaller cut one cycle's a hundredfold, and giving fragments that differ only in H their own sizes, in place of one, moved some onsets by over 200 K, in several functionals alike. The model also assumes that H crowds only H, that bare metal atoms crowd only each other, that a co-reactant's own O, N, halogen, Si, B, Al or Zn species crowd only each other (but for O beside a halide or oxide precursor), and that all the rest crowd each other. In DFT's layers those groups do crowd each other. The assumption stands in for a real layer's defects and for reactions on top of it, so the groups' amounts can add up to more than a real face holds. One further run has a single group. Where a layer was calculated in two cells, and its lone fragment binds more strongly in the wider one than in the narrower, that gain is left out, as is any smaller repulsion. Once off its Al, the alane's amine is crowded with the precursor's residues, on its own layer's curve, but is raised by at most its binding."}, "checks_against_measurements": ["This model missed our pass mark against published processes (70% of each outcome right, and temperatures within 50 K, better than guessing their median and 75% in order). So did an earlier version, whose cases guided its changes. It ran at its own doses, on flat faces, and is fitted to no case, but wasn't built blind to any. Growth counted, self-limited or not, at any temperature that the paper tried, unless one foreign solid stayed favoured. The figures are rev-vdW-DF2's. Its new cases are too few for a pass. Of 6 processes that grew the metal, it grew it in 3, but all of those are just old cases with one more dose. In 6 that grew an oxide or a nitride, it grew no metal, but nothing else either. For 7 precursors, its temperatures of decomposition were a mean 219 K from the published ones (42% of the absolute temperature; +162 K with its sign), or 120 K (23%; +40 K) if their carbon can become graphite, against 85 K for guessing their median. Many of the published ones are only upper bounds, and one is disputed. On the old cases, which are no test of the changes, it grew the metal in 19 of the 24 that did (RPBE in 4, and rev-vdW-DF2 in 2 if every adsorbate crowds every other), and wrongly in 3 of the 11 that didn't. It was off by 78 K (16%; +58 K) in 18 lowest reported temperatures of growth, against 47 K for guessing, and by 267 K (50%; +255 K) in 8 of decomposition, or 126 K (24%; +37 K) with graphite, against 86 K. Temperatures outside 50 to 650 °C count as those ends, and without graphite 9 of the 15 precursors didn't decompose below 650 °C. Most of the processes that grew the metal burn the ligands of Ru, Rh or Ir, and none confirms the model's growth from a chloride, or of a silicide or an aluminide.", "Against the tabulated enthalpies of 26 whole reactions of 12 precursors (halides, carbonyls and RuO₄), for each molecule of precursor, the mean absolute error was 1.57 eV (47% of the mean size) in rev-vdW-DF2, 1.59 (47%) in r²SCAN+rVV10, 1.94 (57%) in optB88-vdW and 1.76 (52%) in RPBE. Every one was too far uphill in every method, so the methods' spread doesn't show this error. VASP repeated three of them in all but RPBE, and was a further 0.05 to 0.36 eV uphill (2% to 13% of the error). In rev-vdW-DF2, 93 differences between them of over 0.3 eV (5.1 on average) were 15% off, and 95% had the right sign. So rev-vdW-DF2 missed our pass mark (0.5 eV and 15%). For 3 that burn two precursors' ligands, the mean absolute error was 5.53 eV (8.9% of the mean size) in rev-vdW-DF2, 4.46 (7.1%) in r²SCAN+rVV10, 5.67 (9.1%) in optB88-vdW and 4.88 (7.8%) in RPBE. So rev-vdW-DF2 missed our pass mark (the same).", "Against 15 barriers of small molecules on Ru, Rh, Ir and NiAl, derived from measurements (three are those of functionals that match molecular beams, one of them RPBE), the mean absolute error was 0.41 eV (46% of the mean size) in rev-vdW-DF2, 0.50 (55%) in r²SCAN+rVV10, 0.35 (39%) in optB88-vdW and 0.16 (18%) in RPBE. On average rev-vdW-DF2 put the 7 from the gas 0.56 eV (77%) too low, the 5 splittings on the surface 0.29 eV (31%) too low and the 3 recombinations 0.28 eV (22%) too high. In rev-vdW-DF2, 29 differences between them of over 0.2 eV (0.87 on average) were 58% off, and 86% had the right sign. So rev-vdW-DF2 missed our pass mark (0.2 eV and 25%, with differences under 50% off and 85% right in sign). RPBE met it. Trends between faces are barely tested. No measured case had a halogen, a precursor or a large ligand, or was on Mo or a silicide.", "Against 9 binding energies of H, O and small molecules on Ru, Rh and Ir, derived from measurements, the mean absolute error was 0.33 eV (29% of the mean size) in rev-vdW-DF2, 0.49 (43%) in r²SCAN+rVV10, 0.33 (29%) in optB88-vdW and 0.29 (25%) in RPBE. In rev-vdW-DF2, all of them were too strong. RPBE's error is mostly that of NH₃ and two alkanes, which it binds too weakly or not at all. In rev-vdW-DF2, 7 differences between them of over 0.2 eV (0.61 on average) were 25% off, and 100% had the right sign. So rev-vdW-DF2 missed our pass mark (0.2 eV and 25%, with differences under 50% off and 85% right in sign). Trends between faces are barely tested. No measured case had a halogen, a precursor or a large ligand, or was on Mo or a compound."], "this_network": {"fragments": 120, "steps": {"with a saddle": 154, "with no saddle on their lowest proposed path": 1, "with an estimated top": 6}, "layers": 16}, "how_steps_are_given": "Each functional's list is the reaction energy and the barrier (electronic, in eV), and log10 of the rate constant per second at 200, 300 and 400 °C. All are for the bare face, and count from reactants that lie apart, so crowding changes them. A rate is the constant times each reactant's coverage, and a landing's is for one site at its dose's pressure. The bonds and the prefactor are rev-vdW-DF2's, and the prefactor goes with the electronic barrier at 300 °C. The lists of fastest steps rank only scissions, chosen transfers and desorption, and not additions or most other reverse steps, which may be faster.", "cycle": {"simulation": "rev-vdW-DF2's at 400 °C", "outcome": "the cycles deposit an excess of the co-reactant's metal, with solid C favoured; the co-reactant by itself, from the clean face, goes on depositing its own metal", "route": "A closed route for one unit of film, which doesn't run at any useful rate. It's pieced together from the commonest steps in any of that simulation's cycles, with a preference for taking up a co-reactant and for ordinary by-products.", "net": {"reaction": "Ir(EtCp)(cod)(g) + AlH3(N(CH3)3)(g) → IrAl(s) + cyclo[C(CHCH3)CHCHCHCH](g) + N(CH3)3(g) + 4 C2H4(g)", "electronic energy, and free energy at 200, 300 and 400 °C with each gas at 1 bar, in eV": {"rev-vdW-DF2": [0.47, -3.05, -3.76, -4.46], "r²SCAN+rVV10": [0.53, -3.0, -3.7, -4.4], "optB88-vdW": [0.43, -3.09, -3.8, -4.5], "RPBE": [-0.99, -4.52, -5.22, -5.92]}, "agreement": "The functionals agree on the sign at 300 °C, where they differ by up to 1.52 eV, or 37% of its mean size.", "by_other_methods": {"about": "Enthalpy at 298 K, partly from measurement. The gases and the solid's free atoms are in each method, in Gaussians, with rev-vdW-DF2's vibrations. The atoms condense by their elements' measured enthalpies of sublimation (CRC Handbook, 2000), and a compound forms from its elements in rev-vdW-DF2. It has no spin–orbit coupling, whose lowering of a heavy atom would put deposition further downhill. No rate or simulation uses it. Against the tabulated enthalpies of 12 reductions of gaseous halides and oxides by H₂, the mean absolute error was 0.46 eV (20% of the mean size) in ωB97M-V, 0.55 (23%) in ωB97M(2) and 0.35 (15%) in CCSD(T). So ωB97M-V missed our pass mark (0.5 eV and 15%). On the 26 reactions by which the slabs' methods were checked, the mean absolute error was 0.72 eV (21% of the mean size) in ωB97M-V, 0.85 (25%) in ωB97M(2) and 0.32 (9.4%) in CCSD(T). On the 3 that burn ligands, the mean absolute error was 1.68 eV (2.7% of the mean size) in ωB97M-V, 1.68 (2.7%) in ωB97M(2) and 0.32 (2.1%) in CCSD(T) (on the 1 that gave a value). No scored case had Rh or Ir.", "enthalpy_at_25_°C_eV": {"CCSD(T)": 0.92, "ωB97M-V": 0.83, "ωB97M(2)": 1.75}}}, "doses": [{"dose": "Ir(EtCp)(cod)", "sum": "Ir(EtCp)(cod)(g) + 17 Al* → IrAl(s) + 16 AlH* + cyclo[C(CC)CCHCHCH]* + CCHCHCCC* + C2*", "steps": [{"step": "Ir(EtCp)(cod)(g) → Ir(EtCp)(cod)*", "rev-vdW-DF2": [-0.97, 0.0, 3.6, 3.6, 3.5], "r²SCAN+rVV10": [-1.15, 0.0, 3.6, 3.6, 3.5], "optB88-vdW": [-1.14, 0.0, 3.6, 3.6, 3.5], "RPBE": [0.47, 0.47, -6.7, -5.7, -4.9]}, {"step": "Ir(EtCp)(cod)* → Ir(cyclo[CH2CH2CHCHCH2CHCHCH])(EtCp)* + H*", "rev-vdW-DF2": [-1.5, 0.48, 8.6, 9.3, 9.9], "r²SCAN+rVV10": [-1.84, 0.39, 9.5, 10.1, 10.6], "optB88-vdW": [-1.13, 0.6, 7.4, 8.4, 9.1], "RPBE": [0.05, 0.61, 7.3, 8.3, 9.0], "bonds_at_the_saddle": "C–H 1.64 Å", "log10_prefactor": 13.6}, {"step": "Ir(cyclo[CH2CH2CHCHCH2CHCHCH])(EtCp)* → Ir(EtCp)* + cyclo[CH2CH2CHCHCH2CHCHCH]*", "rev-vdW-DF2": [-0.29, 0.83, 3.6, 5.3, 6.5], "r²SCAN+rVV10": [-0.41, 0.85, 3.4, 5.1, 6.3], "optB88-vdW": [-0.37, 0.75, 4.5, 6.0, 7.1], "RPBE": [-0.82, 0.41, 8.0, 8.9, 9.6], "bonds_at_the_saddle": "Ir–C 2.55 Å", "log10_prefactor": 12.6}, {"step": "cyclo[CH2CH2CHCHCH2CHCHCH]* → cyclo[CCH2CH2CHCHCHCH2CH]* + H*", "rev-vdW-DF2": [-0.26, 0.43, 10.0, 10.5, 10.9], "r²SCAN+rVV10": [-0.32, 0.38, 10.5, 10.9, 11.2], "optB88-vdW": [-0.14, 0.59, 8.4, 9.2, 9.7], "RPBE": [-0.17, 0.54, 8.9, 9.6, 10.1], "bonds_at_the_saddle": "C–H 1.52 Å", "log10_prefactor": 14.3}, {"step": "cyclo[CCH2CH2CHCHCHCH2CH]* → cyclo[CCCH2CH2CHCHCHCH2]* + H*", "rev-vdW-DF2": [-0.64, 0.03, 13.0, 13.1, 13.1], "r²SCAN+rVV10": [-0.65, 0.01, 13.0, 13.1, 13.1], "optB88-vdW": [-0.65, 0.05, 13.0, 13.1, 13.1], "RPBE": [-0.62, 0.04, 13.0, 13.1, 13.1], "bonds_at_the_saddle": "C–H 1.42 Å", "log10_prefactor": 13.3}, {"step": "cyclo[CCCH2CH2CHCHCHCH2]* → cyclo[CCCH2CHCHCHCHCH2]* + H*", "rev-vdW-DF2": [-0.54, 0.82, 6.0, 7.3, 8.2], "r²SCAN+rVV10": [-0.68, 0.82, 6.0, 7.3, 8.2], "optB88-vdW": [-0.45, 0.78, 6.4, 7.6, 8.5], "RPBE": [-0.44, 0.81, 6.1, 7.4, 8.3], "bonds_at_the_saddle": "C–H 1.52 Å", "log10_prefactor": 14.5}, {"step": "Ir(EtCp)* → Ir(cyclo[C(CHCH3)CHCHCHCH])* + H*", "rev-vdW-DF2": [-0.14, 0.61, 7.7, 8.5, 9.1], "r²SCAN+rVV10": [-0.3, 0.63, 7.5, 8.3, 9.0], "optB88-vdW": [0.12, 0.65, 7.3, 8.2, 8.8], "RPBE": [0.34, 0.8, 5.6, 6.8, 7.7], "bonds_at_the_saddle": "C–H 1.67 Å", "log10_prefactor": 13.9}, {"step": "cyclo[CCCH2CHCHCHCHCH2]* → cyclo[CCCH2CHCHCHCHCH]* + H*", "rev-vdW-DF2": [0.22, 1.67, -2.7, 0.1, 2.2], "r²SCAN+rVV10": [0.28, 1.73, -3.4, -0.4, 1.7], "optB88-vdW": [0.18, 1.68, -2.9, 0.0, 2.1], "RPBE": [0.2, 1.72, -3.2, -0.3, 1.8], "bonds_at_the_saddle": "C–H 1.53 Å", "log10_prefactor": 14.8}, {"step": "Ir(cyclo[C(CHCH3)CHCHCHCH])* → Ir* + cyclo[C(CHCH3)CHCHCHCH]*", "rev-vdW-DF2": [0.77, 1.45, -1.6, 1.0, 2.9], "r²SCAN+rVV10": [0.91, 1.61, -3.3, -0.4, 1.7], "optB88-vdW": [0.64, 1.29, 0.1, 2.4, 4.1], "RPBE": [0.82, 1.75, -4.7, -1.5, 0.7], "bonds_at_the_saddle": "Ir–C 3.49 Å", "log10_prefactor": 13.8}, {"step": "cyclo[CCCH2CHCHCHCHCH]* → cyclo[CCCH2CCHCHCHCH]* + H*", "rev-vdW-DF2": [0.73, 1.35, 0.2, 2.4, 4.0], "r²SCAN+rVV10": [0.68, 1.23, 1.4, 3.4, 4.9], "optB88-vdW": [0.8, 1.52, -1.6, 1.0, 2.8], "RPBE": [0.74, 1.5, -1.5, 1.1, 2.9], "bonds_at_the_saddle": "C–H 1.70 Å", "log10_prefactor": 14.3}, {"step": "cyclo[CCCH2CCHCHCHCH]* → cyclo[CCCH2CCCHCHCH]* + H*", "rev-vdW-DF2": [-0.51, 0.86, 5.6, 7.0, 8.0], "r²SCAN+rVV10": [-0.66, 0.88, 5.4, 6.8, 7.9], "optB88-vdW": [-0.44, 0.91, 5.1, 6.6, 7.7], "RPBE": [-0.32, 0.82, 6.0, 7.3, 8.3], "bonds_at_the_saddle": "C–H 1.55 Å", "log10_prefactor": 14.6}, {"step": "cyclo[CCCH2CCCHCHCH]* → CH2CCCHCHCHCC*", "rev-vdW-DF2": [0.15, 1.1, 2.5, 4.4, 5.8], "r²SCAN+rVV10": [0.03, 1.15, 1.9, 4.0, 5.4], "optB88-vdW": [0.14, 1.02, 3.3, 5.1, 6.4], "RPBE": [0.03, 1.05, 2.9, 4.8, 6.2], "bonds_at_the_saddle": "C–C 2.58 Å", "log10_prefactor": 14.1}, {"step": "cyclo[C(CHCH3)CHCHCHCH]* → cyclo[C(CHCH2)CHCHCHCH]* + H*", "rev-vdW-DF2": [-0.41, 0.58, 7.1, 7.9, 8.6], "r²SCAN+rVV10": [-0.53, 0.47, 8.2, 8.9, 9.4], "optB88-vdW": [-0.31, 0.71, 5.7, 6.8, 7.6], "RPBE": [-0.15, 0.81, 4.6, 5.9, 6.8], "bonds_at_the_saddle": "C–H 1.47 Å", "log10_prefactor": 13.0}, {"step": "cyclo[C(CHCH2)CHCHCHCH]* → cyclo[C(CCH2)CHCHCHCH]* + H*", "rev-vdW-DF2": [0.42, 1.03, 3.7, 5.4, 6.5], "r²SCAN+rVV10": [0.39, 1.03, 3.7, 5.4, 6.6], "optB88-vdW": [0.51, 1.15, 2.4, 4.3, 5.7], "RPBE": [0.5, 1.13, 2.6, 4.5, 5.8], "bonds_at_the_saddle": "C–H 1.63 Å", "log10_prefactor": 14.4}, {"step": "cyclo[C(CCH2)CHCHCHCH]* → cyclo[C(CCH)CHCHCHCH]* + H*", "rev-vdW-DF2": [-0.01, 0.7, 6.8, 7.9, 8.7], "r²SCAN+rVV10": [-0.05, 0.69, 6.9, 7.9, 8.7], "optB88-vdW": [-0.07, 0.73, 6.5, 7.6, 8.4], "RPBE": [-0.13, 0.79, 5.9, 7.1, 8.0], "bonds_at_the_saddle": "C–H 1.54 Å", "log10_prefactor": 14.1}, {"step": "CH2CCCHCHCHCC* → CH2CCCHCHCH* + C2*", "rev-vdW-DF2": [0.19, 1.21, 0.3, 2.4, 4.0], "r²SCAN+rVV10": [0.1, 1.2, 0.4, 2.5, 4.1], "optB88-vdW": [0.19, 1.25, -0.3, 2.0, 3.6], "RPBE": [0.16, 1.28, -0.5, 1.8, 3.4], "bonds_at_the_saddle": "C–C 2.01 Å", "log10_prefactor": 13.0}, {"step": "cyclo[C(CCH)CHCHCHCH]* → cyclo[C(CCH)CCHCHCH]* + H*", "rev-vdW-DF2": [-0.1, 0.55, 8.5, 9.3, 9.9], "r²SCAN+rVV10": [-0.16, 0.51, 8.9, 9.7, 10.2], "optB88-vdW": [-0.07, 0.62, 7.8, 8.7, 9.4], "RPBE": [-0.16, 0.5, 9.1, 9.8, 10.3], "bonds_at_the_saddle": "C–H 1.53 Å", "log10_prefactor": 14.1}, {"step": "cyclo[C(CCH)CCHCHCH]* → cyclo[C(CC)CCHCHCH]* + H*", "rev-vdW-DF2": [0.35, 1.35, 0.2, 2.5, 4.2], "r²SCAN+rVV10": [0.3, 1.37, 0.1, 2.4, 4.1], "optB88-vdW": [0.39, 1.43, -0.6, 1.9, 3.6], "RPBE": [0.51, 1.53, -1.6, 1.0, 2.9], "bonds_at_the_saddle": "C–H 1.43 Å", "log10_prefactor": 14.4}, {"step": "CH2CCCHCHCH* → CH2CCCHCHC* + H*", "rev-vdW-DF2": [0.03, 5.0, 6.5, 7.5], "r²SCAN+rVV10": [0.13, 1.01, 3.6, 5.3, 6.5], "optB88-vdW": [-0.02, 0.86, 5.2, 6.6, 7.7], "RPBE": [0.11, 0.83, 5.5, 6.9, 7.9], "bonds_at_the_saddle": "C–H 1.34 Å", "log10_prefactor": 14.2}, {"step": "CH2CCCHCHC* → CHCCCHCHC* + H*", "rev-vdW-DF2": [0.21, 1.25, 1.7, 3.7, 5.2], "r²SCAN+rVV10": [0.0, 1.28, 1.5, 3.5, 5.0], "optB88-vdW": [0.3, 1.32, 1.1, 3.2, 4.7], "RPBE": [0.24, 1.35, 0.7, 2.9, 4.5], "bonds_at_the_saddle": "C–H 1.48 Å", "log10_prefactor": 14.8}, {"step": "CHCCCHCHC* → CCHCHCCC* + H*", "rev-vdW-DF2": [-0.11, 0.9, 4.8, 6.3, 7.4], "r²SCAN+rVV10": [-0.14, 0.91, 4.7, 6.2, 7.3], "optB88-vdW": [-0.14, 0.9, 4.8, 6.3, 7.4], "RPBE": [-0.06, 0.95, 4.3, 5.9, 7.0], "bonds_at_the_saddle": "C–H 1.45 Å", "log10_prefactor": 14.2}, {"step": "Al* + H* → AlH*", "times": "16", "note": "Its top isn't a converged saddle, but is held where a learned potential's was.", "rev-vdW-DF2": [0.11, 0.46, 8.2, 9.0, 9.6], "r²SCAN+rVV10": [0.11, 0.48, 8.0, 8.8, 9.4], "optB88-vdW": [0.04, 0.48, 8.0, 8.8, 9.4], "RPBE": [-0.02, 0.46, 8.2, 9.0, 9.6], "log10_prefactor": 13.0}, {"step": "Ir* → Ir(s)", "reaction_energy_eV": {"rev-vdW-DF2": -1.71, "r²SCAN+rVV10": -1.82, "optB88-vdW": -1.55, "RPBE": -1.53}}, {"step": "Ir(s) + Al* → IrAl(s)", "reaction_energy_eV": {"rev-vdW-DF2": -0.97, "r²SCAN+rVV10": -1.13, "optB88-vdW": -0.99, "RPBE": -1.17}}]}, {"dose": "AlH3(N(CH3)3)", "sum": "AlH3(N(CH3)3)(g) + 16 AlH* + cyclo[C(CC)CCHCHCH]* + CCHCHCCC* + C2* → 17 Al* + cyclo[C(CHCH3)CHCHCHCH](g) + N(CH3)3(g) + 4 C2H4(g)", "steps": [{"step": "AlH3(N(CH3)3)(g) → AlH3(N(CH3)3)*", "rev-vdW-DF2": [-3.66, 0.0, 4.9, 4.9, 4.9], "r²SCAN+rVV10": [-4.23, 0.0, 4.9, 4.9, 4.9], "optB88-vdW": [-3.49, 0.0, 4.9, 4.9, 4.9], "RPBE": [-2.75, 0.0, 4.9, 4.9, 4.9]}, {"step": "AlH3(N(CH3)3)* → AlH2(N(CH3)3)* + H*, with no saddle by assumption", "note": "Many starts of AlH3(N(CH3)3)* fell apart as they relaxed on the learned potential PET-MAD, so the simulation lets it split and rejoin with no saddle, beside any path that has one. DFT didn't test that.", "reaction_energy_eV": {"rev-vdW-DF2": -0.14, "r²SCAN+rVV10": -0.12, "optB88-vdW": -0.15, "RPBE": -0.15}}, {"step": "AlH2(N(CH3)3)* → AlH2* + N(CH3)3*", "note": "Its top isn't a converged saddle, but is held where a learned potential's was.", "rev-vdW-DF2": [0.15, 5.2, 6.7, 7.8], "r²SCAN+rVV10": [0.2, 0.98, 4.0, 5.7, 7.0], "optB88-vdW": [0.13, 0.85, 5.4, 6.9, 7.9], "RPBE": [0.31, 0.66, 7.4, 8.6, 9.4], "log10_prefactor": 14.4}, {"step": "CCHCHCCC* → CCHCHC* + C2*", "rev-vdW-DF2": [0.13, 1.67, -4.3, -1.2, 0.9], "r²SCAN+rVV10": [0.07, 1.75, -5.1, -1.9, 0.3], "optB88-vdW": [0.24, 1.81, -5.8, -2.5, -0.2], "RPBE": [0.26, 1.77, -5.3, -2.1, 0.1], "bonds_at_the_saddle": "C–C 1.89 Å", "log10_prefactor": 13.5}, {"step": "N(CH3)3* → N(CH3)3(g)", "rev-vdW-DF2": [1.11, 1.11, 5.9, 7.8, 9.0], "r²SCAN+rVV10": [1.22, 1.22, 4.8, 6.8, 8.2], "optB88-vdW": [1.21, 1.21, 4.9, 6.9, 8.3], "RPBE": [0.21, 0.21, 13.0, 13.1, 13.1], "log10_prefactor": 17.6}, {"step": "CCHCHC* → 2 CHC*", "rev-vdW-DF2": [0.66, 1.85, -5.3, -1.9, 0.4], "r²SCAN+rVV10": [0.38, 1.82, -5.0, -1.7, 0.6], "optB88-vdW": [0.69, 1.77, -4.4, -1.2, 1.0], "RPBE": [0.73, 1.9, -5.9, -2.4, 0.0], "bonds_at_the_saddle": "C–C 2.20 Å", "log10_prefactor": 14.3}, {"step": "AlH2* → AlH* + H*", "rev-vdW-DF2": [-0.08, 0.16, 11.9, 12.2, 12.3], "r²SCAN+rVV10": [-0.04, 0.18, 11.7, 12.0, 12.2], "optB88-vdW": [-0.08, 0.18, 11.7, 12.0, 12.2], "RPBE": [-0.06, 0.17, 11.8, 12.1, 12.2], "bonds_at_the_saddle": "Al–H 2.97 Å", "log10_prefactor": 13.6}, {"step": "AlH* → Al* + H*", "times": "17", "note": "Its top isn't a converged saddle, but is held where a learned potential's was.", "rev-vdW-DF2": [-0.11, 0.35, 9.6, 10.2, 10.7], "r²SCAN+rVV10": [-0.11, 0.36, 9.4, 10.1, 10.6], "optB88-vdW": [-0.04, 0.44, 8.6, 9.4, 10.0], "RPBE": [0.02, 0.48, 8.2, 9.1, 9.7], "log10_prefactor": 13.3}, {"step": "cyclo[C(CC)CCHCHCH]* + H* → cyclo[C(CCH)CCHCHCH]*", "rev-vdW-DF2": [-0.35, 1.01, 2.1, 4.0, 5.2], "r²SCAN+rVV10": [-0.3, 1.06, 1.5, 3.5, 4.8], "optB88-vdW": [-0.39, 1.04, 1.7, 3.6, 5.0], "RPBE": [-0.51, 1.02, 2.0, 3.9, 5.2], "bonds_at_the_saddle": "C–H 1.43 Å", "log10_prefactor": 12.8}, {"step": "cyclo[C(CCH)CCHCHCH]* + H* → cyclo[C(CCH)CHCHCHCH]*", "rev-vdW-DF2": [0.1, 0.65, 5.7, 6.9, 7.8], "r²SCAN+rVV10": [0.16, 0.67, 5.6, 6.8, 7.6], "optB88-vdW": [0.07, 0.69, 5.4, 6.6, 7.5], "RPBE": [0.16, 0.66, 5.6, 6.9, 7.7], "bonds_at_the_saddle": "C–H 1.53 Å", "log10_prefactor": 12.6}, {"step": "cyclo[C(CCH)CHCHCHCH]* + H* → cyclo[C(CCH2)CHCHCHCH]*", "rev-vdW-DF2": [0.01, 0.71, 4.1, 5.3, 6.2], "r²SCAN+rVV10": [0.05, 0.75, 3.6, 5.0, 5.9], "optB88-vdW": [0.07, 0.8, 3.1, 4.5, 5.5], "RPBE": [0.13, 0.92, 1.8, 3.5, 4.6], "bonds_at_the_saddle": "C–H 1.54 Å", "log10_prefactor": 11.6}, {"step": "cyclo[C(CCH2)CHCHCHCH]* + H* → cyclo[C(CHCH2)CHCHCHCH]*", "rev-vdW-DF2": [-0.42, 0.61, 6.1, 7.2, 8.0], "r²SCAN+rVV10": [-0.39, 0.63, 5.8, 6.9, 7.8], "optB88-vdW": [-0.51, 0.64, 5.7, 6.9, 7.7], "RPBE": [-0.5, 0.63, 5.8, 7.0, 7.8], "bonds_at_the_saddle": "C–H 1.63 Å", "log10_prefactor": 12.5}, {"step": "cyclo[C(CHCH2)CHCHCHCH]* + H* → cyclo[C(CHCH3)CHCHCHCH]*", "rev-vdW-DF2": [0.41, 0.99, 2.1, 3.9, 5.2], "r²SCAN+rVV10": [0.53, 0.99, 2.0, 3.9, 5.2], "optB88-vdW": [0.31, 1.01, 1.8, 3.7, 5.0], "RPBE": [0.15, 0.96, 2.4, 4.2, 5.5], "bonds_at_the_saddle": "C–H 1.47 Å", "log10_prefactor": 12.6}, {"step": "cyclo[C(CHCH3)CHCHCHCH]* → cyclo[C(CHCH3)CHCHCHCH](g)", "rev-vdW-DF2": [2.42, 2.42, -6.3, -1.9, 1.1], "r²SCAN+rVV10": [2.81, 2.81, -10.5, -5.4, -1.9], "optB88-vdW": [2.21, 2.21, -4.1, -0.2, 2.6], "RPBE": [10.2, 11.7, 12.7], "log10_prefactor": 19.3}, {"step": "C2* + H* → CHC*", "times": "2", "rev-vdW-DF2": [0.0, 1.05, 1.8, 3.7, 5.0], "r²SCAN+rVV10": [0.06, 1.13, 1.0, 3.0, 4.5], "optB88-vdW": [0.0, 1.1, 1.3, 3.3, 4.7], "RPBE": [-0.08, 1.05, 1.8, 3.7, 5.1], "bonds_at_the_saddle": "C–H 1.48 Å", "log10_prefactor": 13.0}, {"step": "CHC* + H* → CH2C*", "times": "4", "rev-vdW-DF2": [0.04, 1.1, 1.3, 3.3, 4.8], "r²SCAN+rVV10": [0.23, 1.21, 0.1, 2.4, 3.9], "optB88-vdW": [-0.04, 1.11, 1.2, 3.2, 4.7], "RPBE": [-0.1, 1.03, 2.0, 3.9, 5.3], "bonds_at_the_saddle": "C–H 1.39 Å", "log10_prefactor": 13.0}, {"step": "CH2C* + H* → CH2CH*", "times": "4", "rev-vdW-DF2": [0.0, 0.53, 6.5, 7.5, 8.2], "r²SCAN+rVV10": [-0.02, 0.53, 6.4, 7.4, 8.1], "optB88-vdW": [0.02, 0.54, 6.4, 7.4, 8.1], "RPBE": [-0.02, 0.65, 5.2, 6.4, 7.2], "bonds_at_the_saddle": "C–H 1.51 Å", "log10_prefactor": 12.1}, {"step": "CH2CH* + H* → C2H4*", "times": "4", "rev-vdW-DF2": [-0.05, 0.63, 5.7, 6.9, 7.7], "r²SCAN+rVV10": [0.02, 0.66, 5.5, 6.7, 7.6], "optB88-vdW": [-0.14, 0.66, 5.4, 6.7, 7.5], "RPBE": [-0.14, 0.64, 5.7, 6.9, 7.7], "bonds_at_the_saddle": "C–H 1.52 Å", "log10_prefactor": 12.5}, {"step": "C2H4* → C2H4(g)", "times": "4", "rev-vdW-DF2": [1.34, 1.34, 3.1, 5.4, 7.0], "r²SCAN+rVV10": [1.57, 1.57, 0.6, 3.3, 5.2], "optB88-vdW": [1.24, 1.24, 4.1, 6.3, 7.7], "RPBE": [0.69, 0.69, 10.0, 11.1, 11.9], "log10_prefactor": 17.2}]}]}, "competing_reactions": {"fastest_steps_of_each_reactant_and_ligand": {"Ir(EtCp)(cod)*": [{"step": "Ir(EtCp)(cod)* → Ir(EtCp)(cod)(g)", "rev-vdW-DF2": [0.97, 0.97, 7.9, 9.6, 10.8], "r²SCAN+rVV10": [1.15, 1.15, 6.0, 8.0, 9.4], "optB88-vdW": [1.14, 1.14, 6.1, 8.2, 9.6], "RPBE": [-0.47, 0.0, 13.0, 13.1, 13.1], "log10_prefactor": 18.2}, {"step": "Ir(EtCp)(cod)* → Ir(cyclo[CH2CH2CHCHCH2CHCHCH])(EtCp)* + H*", "values": "as above"}, {"step": "Ir(EtCp)(cod)* → Ir(cyclo[C(CHCH3)CHCHCHCH])(cod)* + H*", "rev-vdW-DF2": [-1.44, 0.72, 5.7, 6.9, 7.8], "r²SCAN+rVV10": [-1.74, 0.6, 7.0, 8.0, 8.7], "optB88-vdW": [-1.17, 0.92, 3.5, 5.1, 6.2], "RPBE": [-0.08, 0.92, 3.6, 5.2, 6.3], "bonds_at_the_saddle": "C–H 1.51 Å", "log10_prefactor": 13.2}], "AlH3(N(CH3)3)*": [{"step": "AlH3(N(CH3)3)* → AlH2(N(CH3)3)* + H*, with no saddle by assumption", "values": "as above"}, {"step": "AlH3(N(CH3)3)* → AlH2(N(CH3)3)* + H*", "rev-vdW-DF2": [-0.14, 0.16, 11.9, 12.1, 12.3], "r²SCAN+rVV10": [-0.12, 0.18, 11.7, 12.0, 12.2], "optB88-vdW": [-0.15, 0.18, 11.7, 11.9, 12.1], "RPBE": [-0.15, 0.15, 12.0, 12.2, 12.3], "bonds_at_the_saddle": "Al–H 2.82 Å", "log10_prefactor": 13.5}, {"step": "AlH3(N(CH3)3)* → AlH3* + N(CH3)3*", "rev-vdW-DF2": [0.22, 0.89, 4.6, 6.2, 7.3], "r²SCAN+rVV10": [0.28, 1.0, 3.4, 5.2, 6.5], "optB88-vdW": [0.21, 0.88, 4.8, 6.3, 7.4], "RPBE": [0.37, 0.71, 6.5, 7.8, 8.6], "bonds_at_the_saddle": "Al–N 3.74 Å", "log10_prefactor": 14.0}, {"step": "AlH3(N(CH3)3)* → AlH3(N(CH3)3)(g)", "rev-vdW-DF2": [3.66, 3.66, -21.1, -14.5, -9.9], "r²SCAN+rVV10": [4.23, 4.23, -27.2, -19.5, -14.2], "optB88-vdW": [3.49, 3.49, -19.3, -13.0, -8.6], "RPBE": [2.75, 2.75, -11.4, -6.5, -3.1], "log10_prefactor": 17.7}], "(EtCp)*": [{"step": "(EtCp)* → cyclo[C(CHCH3)CHCHCHCH]* + H*", "rev-vdW-DF2": [-0.41, 0.23, 11.5, 11.7, 11.9], "r²SCAN+rVV10": [-0.58, 0.16, 12.3, 12.4, 12.4], "optB88-vdW": [-0.3, 0.32, 10.6, 11.0, 11.2], "RPBE": [-0.27, 0.4, 9.8, 10.3, 10.6], "bonds_at_the_saddle": "C–H 1.45 Å", "log10_prefactor": 13.8}], "cod*": [{"step": "cod* → cyclo[CH2CH2CHCHCH2CHCHCH]* + H*", "rev-vdW-DF2": [-0.01, 0.8, 6.2, 7.4, 8.2], "r²SCAN+rVV10": [-0.1, 0.83, 6.0, 7.2, 8.1], "optB88-vdW": [0.05, 0.88, 5.4, 6.7, 7.7], "RPBE": [0.18, 0.93, 4.9, 6.3, 7.3], "bonds_at_the_saddle": "C–H 1.64 Å", "log10_prefactor": 14.4}, {"step": "cod* → cod(g)", "rev-vdW-DF2": [1.85, 1.85, -0.2, 3.1, 5.5], "r²SCAN+rVV10": [2.23, 2.23, -4.2, -0.2, 2.6], "optB88-vdW": [1.66, 1.66, 1.8, 4.8, 6.9], "RPBE": [0.12, 0.12, 13.0, 13.1, 13.1], "log10_prefactor": 19.4}], "N(CH3)3*": [{"step": "N(CH3)3* → CH3N(CH2)CH3* + H*", "rev-vdW-DF2": [-0.3, 0.74, 7.8, 9.0, 9.8], "r²SCAN+rVV10": [-0.42, 0.69, 8.3, 9.4, 10.1], "optB88-vdW": [-0.18, 6.5, 7.9, 8.8], "RPBE": [-0.08, 0.67, 8.6, 9.6, 10.3], "bonds_at_the_saddle": "C–H 1.80 Å", "log10_prefactor": 15.5}, {"step": "N(CH3)3* → N(CH3)3(g)", "values": "as above"}]}, "the_precursor_alone": {"about": "One dose and purge of the precursor on the clean face at 400 °C, in rev-vdW-DF2's simulation.", "gases_given_off_less_taken_up_per_nm2": {"H2(g)": 7.4, "Ir(EtCp)(cod)(g)": -0.91}, "left_on_each_nm2": {"C2*": 1.3, "CCCHCHCC*": 0.59, "CCHCHCC*": 0.4, "CCHCHCCC*": 0.3, "cyclo[C(CC)CCHCHCH]*": 0.26, "CCHCHCHC*": 0.24}, "one_of_its_routes": "Ir(EtCp)(cod)(g) → Ir(s) + cyclo[C(CC)CCHCHCH]* + CCCHCHCC* + 8 H2(g) + C2*", "steps": [{"step": "Ir(EtCp)(cod)(g) → Ir(EtCp)(cod)*", "values": "as above"}, {"step": "Ir(EtCp)(cod)* → Ir(cyclo[CH2CH2CHCHCH2CHCHCH])(EtCp)* + H*", "values": "as above"}, {"step": "Ir(cyclo[CH2CH2CHCHCH2CHCHCH])(EtCp)* → Ir(EtCp)* + cyclo[CH2CH2CHCHCH2CHCHCH]*", "values": "as above"}, {"step": "cyclo[CH2CH2CHCHCH2CHCHCH]* → cyclo[CCH2CH2CHCHCHCH2CH]* + H*", "values": "as above"}, {"step": "cyclo[CCH2CH2CHCHCHCH2CH]* → cyclo[CCCH2CH2CHCHCHCH2]* + H*", "values": "as above"}, {"step": "cyclo[CCCH2CH2CHCHCHCH2]* → cyclo[CCCH2CHCHCHCHCH2]* + H*", "values": "as above"}, {"step": "Ir(EtCp)* → Ir(cyclo[C(CHCH3)CHCHCHCH])* + H*", "values": "as above"}, {"step": "cyclo[CCCH2CHCHCHCHCH2]* → cyclo[CCCH2CHCHCHCHCH]* + H*", "values": "as above"}, {"step": "Ir(cyclo[C(CHCH3)CHCHCHCH])* → Ir* + cyclo[C(CHCH3)CHCHCHCH]*", "values": "as above"}, {"step": "cyclo[CCCH2CHCHCHCHCH]* → cyclo[CCCH2CHCHCCHCH]* + H*", "rev-vdW-DF2": [0.26, 1.39, 0.4, 2.7, 4.3], "r²SCAN+rVV10": [0.18, 1.37, 0.6, 2.8, 4.4], "optB88-vdW": [0.34, 1.51, -0.9, 1.6, 3.4], "RPBE": [0.29, 1.46, -0.4, 2.0, 3.8], "bonds_at_the_saddle": "C–H 1.70 Å", "log10_prefactor": 14.9}, {"step": "cyclo[CCCH2CHCHCCHCH]* → cyclo[CCCH2CHCCCHCH]* + H*", "rev-vdW-DF2": [-0.27, 1.09, 3.1, 5.0, 6.3], "r²SCAN+rVV10": [-0.42, 1.11, 2.8, 4.7, 6.1], "optB88-vdW": [-0.2, 1.12, 2.8, 4.7, 6.1], "RPBE": [-0.13, 1.12, 2.8, 4.7, 6.0], "bonds_at_the_saddle": "C–H 1.59 Å", "log10_prefactor": 14.5}, {"step": "cyclo[CCCH2CHCCCHCH]* → cyclo[CCCHCHCCCHCH]* + H*", "rev-vdW-DF2": [-0.07, 1.14, 2.5, 4.4, 5.7], "r²SCAN+rVV10": [-0.15, 1.09, 3.1, 4.9, 6.1], "optB88-vdW": [0.02, 1.25, 1.3, 3.4, 4.9], "RPBE": [-0.04, 1.18, 2.0, 4.0, 5.4], "bonds_at_the_saddle": "C–H 1.50 Å", "log10_prefactor": 14.4}, {"step": "cyclo[C(CHCH3)CHCHCHCH]* → cyclo[C(CHCH2)CHCHCHCH]* + H*", "values": "as above"}, {"step": "cyclo[C(CHCH2)CHCHCHCH]* → cyclo[C(CCH2)CHCHCHCH]* + H*", "values": "as above"}, {"step": "cyclo[CCCHCHCCCHCH]* → CHCHCCCHCHCC*", "rev-vdW-DF2": [0.17, 1.91, -6.1, -2.6, -0.1], "r²SCAN+rVV10": [0.12, 2.1, -8.2, -4.3, -1.6], "optB88-vdW": [0.05, 1.81, -5.1, -1.8, 0.6], "RPBE": [-0.01, 1.79, -4.9, -1.6, 0.7], "bonds_at_the_saddle": "C–C 1.98 Å", "log10_prefactor": 14.2}, {"step": "cyclo[C(CCH2)CHCHCHCH]* → cyclo[C(CCH)CHCHCHCH]* + H*", "values": "as above"}, {"step": "cyclo[C(CCH)CHCHCHCH]* → cyclo[C(CCH)CCHCHCH]* + H*", "values": "as above"}, {"step": "CHCHCCCHCHCC* → CCCHCHCC* + C2H2*", "rev-vdW-DF2": [0.04, 1.46, -1.7, 0.9, 2.8], "r²SCAN+rVV10": [-0.19, 1.46, -1.8, 0.9, 2.7], "optB88-vdW": [0.12, 1.53, -2.5, 0.3, 2.2], "RPBE": [0.05, 1.46, -1.7, 0.9, 2.7], "bonds_at_the_saddle": "C–C 2.12 Å", "log10_prefactor": 13.7}, {"step": "cyclo[C(CCH)CCHCHCH]* → cyclo[C(CC)CCHCHCH]* + H*", "values": "as above"}, {"step": "C2H2* → CHC* + H*", "rev-vdW-DF2": [0.52, 1.67, -2.4, 0.5, 2.6], "r²SCAN+rVV10": [0.47, 1.72, -2.9, 0.1, 2.2], "optB88-vdW": [0.55, 1.74, -3.1, -0.1, 2.0], "RPBE": [0.57, 1.69, -2.6, 0.3, 2.4], "bonds_at_the_saddle": "C–H 1.43 Å", "log10_prefactor": 15.2}, {"step": "CHC* → C2* + H*", "rev-vdW-DF2": [0.0, 1.06, 3.1, 4.9, 6.2], "r²SCAN+rVV10": [-0.06, 1.07, 3.0, 4.8, 6.1], "optB88-vdW": [0.0, 1.09, 2.7, 4.6, 5.9], "RPBE": [0.08, 1.14, 2.3, 4.2, 5.6], "bonds_at_the_saddle": "C–H 1.48 Å", "log10_prefactor": 14.2}, {"step": "2 H* → H2*, with no saddle by assumption", "times": "8", "note": "Many starts of H2* fell apart as they relaxed on the learned potential PET-MAD, so the simulation lets it split and rejoin with no saddle, beside any path that has one. DFT didn't test that.", "reaction_energy_eV": {"rev-vdW-DF2": 1.2, "r²SCAN+rVV10": 1.43, "optB88-vdW": 1.09, "RPBE": 1.04}}, {"step": "H2* → H2(g)", "times": "8", "rev-vdW-DF2": [0.04, 0.04, 11.7, 11.6, 11.5], "r²SCAN+rVV10": [0.04, 0.04, 11.7, 11.6, 11.5], "optB88-vdW": [0.06, 0.06, 11.5, 11.5, 11.4], "RPBE": [-0.01, 0.0, 12.2, 12.0, 11.9], "log10_prefactor": 11.9}, {"step": "Ir* → Ir(s)", "values": "as above"}]}, "by_thermodynamics": {"about": "Each reactant's most favourable overall reaction by itself or with the film, whatever its rate, among the calculated solids and this network's gases, by rev-vdW-DF2's free energy at 300 °C.", "Ir(EtCp)(cod)": {"reaction": "Ir(EtCp)(cod)(g) → Ir(s) + 39/4 C(s) + 21/4 CH4(g)", "electronic energy, and free energy at 200, 300 and 400 °C with each gas at 1 bar, in eV": {"rev-vdW-DF2": [-5.79, -8.85, -9.42, -9.96], "r²SCAN+rVV10": [-5.97, -9.03, -9.59, -10.14], "optB88-vdW": [-5.98, -9.04, -9.61, -10.15], "RPBE": [-5.19, -8.25, -8.82, -9.37]}, "agreement": "The functionals agree on the sign at 300 °C, where they differ by up to 0.79 eV, or 8% of its mean size."}, "AlH3(N(CH3)3)": {"reaction": "AlH3(N(CH3)3)(g) → AlN(s) + 3 CH4(g)", "electronic energy, and free energy at 200, 300 and 400 °C with each gas at 1 bar, in eV": {"rev-vdW-DF2": [-4.87, -5.97, -6.21, -6.44], "r²SCAN+rVV10": [-5.29, -6.39, -6.63, -6.86], "optB88-vdW": [-4.94, -6.04, -6.27, -6.5], "RPBE": [-4.98, -6.09, -6.32, -6.55]}, "agreement": "The functionals agree on the sign at 300 °C, where they differ by up to 0.42 eV, or 7% of its mean size."}}, "decomposition_in_the_gas": {"method": "Single points in Gaussian bases in our DFT code, on PBE0-D3(BJ) structures, for the single steps that a search with the learned potential OrbMol-v2 found likeliest. Saddles have transition-state theory's rates, and bonds that break without one a ceiling, from rejoining at every collision. The rates are for 10 Pa of the vapour in 100 Pa of N2, and are forward ones alone, so less is lost where the products rejoin. Surfaces, chains and routes of several steps aren't counted, and can be far faster. Against 5 measured rates of silanes' and aluminium alkyls' eliminations at high pressure, the rates were off by a mean factor of 18.1 in ωB97M-V, 19.8 in PBE0-D3(BJ) and 86.0 in r²SCAN-D4. As free-energy barriers, in ωB97M-V, 8 differences between them of over 0.2 eV (0.68 on average) were 29% off, and 100% had the right sign. So ωB97M-V missed our pass mark (tenfold, with differences under 50% off and 85% right in sign). No transition metal's rate was checked, nor the slowing at low pressure. These rates aren't in the simulation.", "Ir(EtCp)(cod)": {"fastest_at_400_°C": "Ir(EtCp)(cod) → Ir(cyclo[C(CH2)CHCHCHCH])(cod) + CH3", "doubts": ["A cyclic diene can pass its hydrogens to the metal and on to another ligand, or lose them as H2, in several steps, which the total lacks."], "log10 of a ceiling on the calculated channels' forward rate per second at 200, 300 and 400 °C": {"ωB97M-V": [-18.6, -12.0, -7.3], "PBE0-D3(BJ)": [-16.9, -10.6, -6.1], "r²SCAN-D4": [-13.4, -7.7, -3.7], "ωB97M(2)": [-18.9, -12.2, -7.5]}}, "AlH3(N(CH3)3)": {"fastest_at_400_°C": "AlH3(N(CH3)3) → AlH3 + N(CH3)3", "log10 of a ceiling on the calculated channels' forward rate per second at 200, 300 and 400 °C": {"ωB97M-V": [2.3, 4.2, 5.3], "PBE0-D3(BJ)": [2.3, 4.2, 5.3], "r²SCAN-D4": [2.0, 4.1, 5.2], "ωB97M(2)": [2.2, 4.2, 5.3], "CCSD(T)": [2.1, 4.1, 5.3]}}}}, "simulated_growth": {"about": "Simulated every 25 °C. Growth is the metal's atoms a nm² in the last cycle, and counts from 0.15. It's unlimited, as in chemical vapour deposition, if it's over 30 or if a dose of the precursor by itself still deposits over a quarter as much after 200 to 1,900 s of it, on the shared steps, which lack any traps or routes that this cycle's add. That deposit may then still be changing, by tenfold or more. What one reactant deposits otherwise is named at about that share, and etching is a net loss of the metal. Such rates assume an endless supply of gas. Self-limited growth needn't be saturated, since the cycle may clear the residues that stop a reactant by itself. A window is where growth is self-limited, the metal's share of the deposit is within 9 at.% of the film's, the precursor doesn't go on depositing with its residues, and no foreign solid is named. One is named only if it's favoured at the end of every dose (in unlimited growth, of the precursor's), among the elements and the incomplete set of compounds, nearly all binary, that were calculated. The face also has to hold over one atom a nm² of each of its foreign elements, even if only in whole ligands, so a solid may be favoured within a window too. Of several, the one that gains most for each of its atoms is named, though another may be more stable. All four functionals put every checked deposition from a halide, a carbonyl or RuO4 too far uphill, by about half of its enthalpy's mean size, so a lack of growth, or etching, may be false even where they agree.", "doubt": "The precursor's carbon has no sink in the model's main runs, so any that stays shuts the face, and limits the growth by assumption. A lack of deposition by the precursor alone, or a window's upper end, is therefore no sign that it's stable. In the other limit, if its carbon can also become graphite with no barrier, which may be too easy, the precursor alone first goes on depositing at 400 °C in rev-vdW-DF2. Only bare C atoms and chains become graphite, so any other fragments can jam the face, and delay that by over 100 K.", "rev-vdW-DF2": {"outcomes": {"50 to 75 °C": "no growth of IrAl", "100 °C": "the cycles deposit an excess of the co-reactant's metal; the co-reactant by itself, from the clean face, goes on depositing its own metal", "125 to 650 °C": "the cycles deposit an excess of the co-reactant's metal, with solid C favoured; the co-reactant by itself, from the clean face, goes on depositing its own metal"}, "°C": [100, 150, 200, 250, 300, 350, 400], "Ir in a cycle": [0, 0, 0, 0, 0, 0, 0.074], "Al in a cycle": [2.0, 61, 1400, 19000, 160000, 980000, 4500000], "Ir from the precursor alone, with no sink for its carbon": [0, 0, 0, 0, 0, 0, 0], "Ir from the precursor alone, if its residues can form solids, and its carbon graphite, with no barrier": [0, 0, 0, 0, 0.0091, 0.014, 0.23], "atoms from AlH3(N(CH3)3) alone, in one dose after a long exposure of the clean face": [1.4, 62, 1400, 19000, 160000, 980000, 4500000], "still_changing_in_the_last_cycle": "75 °C", "C left in broken ligands by its first dose": [19, 18, 16, 14, 13, 13, 14], "at_75_°C_where_the_cycles_give_no_growth": {"left_on_each_nm2": {"Al*": 6.4, "H*": 6.1, "Al(N(CH3)3)*": 3.4, "cyclo[CCCH2CHCHCHCHCH2]*": 1.3}, "most_limiting_step": "Ir(cyclo[C(CHCH3)CHCHCHCH])* → Ir* + cyclo[C(CHCH3)CHCHCHCH]*, in the dose and purge of AlH3(N(CH3)3). Its barrier on the bare face is 1.45 eV. Made ten times faster both ways, it raises the growth a few cycles later from 2.5e-06 to 2.5e-05, the most of 2 tried that pile up no residue. Over the last 20 of 200 more cycles the mean growth is 2.5e-05 with that haste, and 2.5e-06 without. It makes a bare adatom, which real growth may not need."}}, "r²SCAN+rVV10": {"outcomes": {"50 to 150 °C": "no growth of IrAl", "175 °C": "no growth of IrAl, with solid C favoured; the co-reactant by itself, from the clean face, goes on depositing its own metal", "200 to 275 °C": "the cycles deposit an excess of the co-reactant's metal, with solid C favoured; the co-reactant by itself, from the clean face, goes on depositing its own metal", "300 to 375 °C": "the cycles deposit an excess of the co-reactant's metal, with solid AlN favoured; the co-reactant by itself, from the clean face, goes on depositing its own metal", "400 to 650 °C": "the cycles deposit an excess of the co-reactant's metal, with solid C favoured; the co-reactant by itself, from the clean face, goes on depositing its own metal"}, "°C": [100, 150, 200, 250, 300, 350, 400], "Ir in a cycle": [0, 0, 0.0055, 0, 0, 0, 0], "Al in a cycle": [0, 0.093, 4.2, 59, 790, 7400, 48000], "Ir from the precursor alone, with no sink for its carbon": [0, 0, 0, 0.0074, 0, 0, 0], "Ir from the precursor alone, if its residues can form solids, and its carbon graphite, with no barrier": [0, 0, 0, 0.008, 0, 0, 0], "atoms from AlH3(N(CH3)3) alone, in one dose after a long exposure of the clean face": [0, 0.071, 3.3, 59, 790, 7400, 48000], "still_changing_in_the_last_cycle": "150 °C", "C left in broken ligands by its first dose": [19, 19, 19, 19, 18, 16, 17], "at_175_°C_where_the_cycles_give_no_growth": {"left_on_each_nm2": {"Al*": 16, "H*": 5.6, "Al(N(CH3)3)*": 3.3, "cyclo[CCCH2CHCHCHCHCH2]*": 1.2}, "most_limiting_step": "None was confirmed. Making Ir(cyclo[C(CHCH3)CHCHCHCH])* → Ir* + cyclo[C(CHCH3)CHCHCHCH]* ten times faster both ways raises the growth a few cycles later from 0.0014 to 0.013, the most of 2 tried that pile up no residue, but that gain fades. Over the last 20 of 200 more cycles the mean growth is 0.0021 with that haste, and 0.0012 without. No other step was followed so long."}}, "optB88-vdW": {"outcomes": {"50 °C": "no growth of IrAl", "75 °C": "the cycles deposit an excess of the co-reactant's metal; the co-reactant by itself, from the clean face, goes on depositing its own metal", "100 to 225 °C": "the cycles deposit an excess of the co-reactant's metal, with solid C favoured; the co-reactant by itself, from the clean face, goes on depositing its own metal", "250 to 350 °C": "the cycles deposit an excess of the co-reactant's metal, with solid AlN favoured; the co-reactant by itself, from the clean face, goes on depositing its own metal", "375 to 650 °C": "the cycles deposit an excess of the co-reactant's metal, with solid C favoured; the co-reactant by itself, from the clean face, goes on depositing its own metal"}, "°C": [100, 150, 200, 250, 300, 350, 400], "Ir in a cycle": [0, 0, 0, 0, 0, 0.0089, 0.025], "Al in a cycle": [7.8, 240, 5100, 60000, 460000, 2600000, 11000000], "Ir from the precursor alone, with no sink for its carbon": [0, 0, 0, 0, 0, 0, 0], "Ir from the precursor alone, if its residues can form solids, and its carbon graphite, with no barrier": [0, 0, 0, 0, 0.0061, 0.029, 0.48], "atoms from AlH3(N(CH3)3) alone, in one dose after a long exposure of the clean face": [6.7, 240, 5100, 60000, 460000, 2600000, 11000000], "C left in broken ligands by its first dose": [12, 16, 18, 17, 17, 16, 15], "at_50_°C_where_the_cycles_give_no_growth": {"left_on_each_nm2": {"H*": 5.8, "Al*": 4.0, "Al(N(CH3)3)*": 3.4, "cyclo[CCCH2CHCHCHCHCH2]*": 1.3}, "most_limiting_step": "Ir(cyclo[C(CHCH3)CHCHCHCH])* → Ir* + cyclo[C(CHCH3)CHCHCHCH]*, in the dose and purge of AlH3(N(CH3)3). Its barrier on the bare face is 1.29 eV. Made ten times faster both ways, it raises the growth a few cycles later from 7.7e-07 to 7.7e-06, the most of 18 tried that pile up no residue. Over the last 20 of 200 more cycles the mean growth is 8e-06 with that haste, and 7.7e-07 without. It makes a bare adatom, which real growth may not need."}}, "RPBE": {"outcomes": {"50 °C": "no growth of IrAl", "75 °C": "no growth of IrAl, with solid C favoured; the co-reactant by itself, from the clean face, goes on depositing its own metal", "100 to 375 °C": "the cycles deposit an excess of the co-reactant's metal, with solid C favoured; the co-reactant by itself, from the clean face, goes on depositing its own metal", "400 to 475 °C": "the cycles deposit an excess of the co-reactant's metal, with solid AlN favoured; the co-reactant by itself, from the clean face, goes on depositing its own metal", "500 to 650 °C": "the cycles deposit an excess of the co-reactant's metal, with solid C favoured; the co-reactant by itself, from the clean face, goes on depositing its own metal"}, "°C": [100, 150, 200, 250, 300, 350, 400], "Ir in a cycle": [0, 0, 0, 0, 0, 0, 0], "Al in a cycle": [2.5, 100, 2400, 30000, 250000, 1400000, 6400000], "Ir from the precursor alone, with no sink for its carbon": [0, 0, 0, 0, 0, 0, 0], "Ir from the precursor alone, if its residues can form solids, and its carbon graphite, with no barrier": [0, 0, 0, 0, 0, 0, 0], "atoms from AlH3(N(CH3)3) alone, in one dose after a long exposure of the clean face": [2.5, 100, 2400, 30000, 250000, 1400000, 6400000], "still_changing_in_the_last_cycle": "75 °C", "C left in broken ligands by its first dose": [0, 0, 0, 0, 0, 0, 0], "at_75_°C_where_the_cycles_give_no_growth": {"left_on_each_nm2": {"Al*": 16, "Al(N(CH3)3)*": 3.4, "H*": 1.1, "AlH*": 0.12}}}, "rev-vdW-DF2, if every adsorbate crowds every other": {"50 to 325 °C": "the cycles deposit an excess of the co-reactant's metal; the co-reactant by itself, from the clean face, goes on depositing its own metal", "350 to 375 °C": "the cycles deposit an excess of the co-reactant's metal, with solid C favoured; the co-reactant by itself, from the clean face, goes on depositing its own metal", "400 to 425 °C": "the cycles deposit an excess of the co-reactant's metal; the co-reactant by itself, from the clean face, goes on depositing its own metal", "450 °C": "the cycles deposit an excess of the co-reactant's metal, with solid Al4C3 favoured; the co-reactant by itself, from the clean face, goes on depositing its own metal", "475 °C": "the cycles deposit an excess of the co-reactant's metal, with solid C favoured; the co-reactant by itself, from the clean face, goes on depositing its own metal", "500 to 650 °C": "the cycles deposit an excess of the co-reactant's metal; the co-reactant by itself, from the clean face, goes on depositing its own metal"}}, "one_simulated_cycle": {"about": "Cycle 100 of rev-vdW-DF2's simulation at 400 °C, on each nm². Only the largest amounts are given.", "doses": [{"dose": "Ir(EtCp)(cod)", "gases_given_off_less_taken_up": {"H2(g)": 0.58, "HCN(g)": 0.27, "Ir(EtCp)(cod)(g)": -0.074}, "left_after_its_purge": {"Al*": 16, "AlH*": 6.3, "CCHCHCC*": 1.4, "CCHCHCCC*": 0.79, "CCHCHCHC*": 0.68, "C2*": 0.35}, "change_in_solids": {"Al(s)": -0.33, "Ir2Al9(s)": 0.035}}, {"dose": "AlH3(N(CH3)3)", "gases_given_off_less_taken_up": {"H2(g)": 6800000, "AlH3(N(CH3)3)(g)": -4500000, "N(CH3)3(g)": 4500000, "CH4(g)": 1700, "HCN(g)": 840, "C2H4(g)": 7.3, "CH3NCH2(g)": 3.0}, "left_after_its_purge": {"Al*": 16, "AlH*": 6.3, "CCHCHCC*": 1.2, "CCHCHCCC*": 0.68, "CN*": 0.47}, "change_in_solids": {"Al(s)": 4500000}}]}, "simulated_window_up_to_400_°C": {"rev-vdW-DF2": "none", "r²SCAN+rVV10": "none", "optB88-vdW": "none", "RPBE": "none", "agreement": "No functional has one.", "rev-vdW-DF2, if every adsorbate crowds every other": "none"}}